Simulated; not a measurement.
{"formula": "Sb2S3", "space_group": "C2/m", "property": "dielectric response", "method": {"name": "r²SCAN perturbation theory for the field, and r²SCAN+rVV10 finite displacements for the vibrations, at 0 K", "program": "dft", "known_error": "In our tests against measurements, in r²SCAN, electronic permittivities of main-group and closed-shell compounds were typically 4% too high (65 crystals), and static ones over 40 were from 6 to 130% too high, the largest worst (8, mostly measured at room temperature)."}, "notes": ["In our tests on crystals that have gaps under 1.5 eV and no Pb or Bi, the electronic permittivity was up to 40% off.", "The indices and the reflectance, at normal incidence, hold well below the gap and above the vibrations, and the polarisability is by Clausius and Mossotti's relation. A single permittivity is a mean over directions, and the single index and the reflectance follow from the mean electronic permittivity. The principal indices are listed lowest first, and the birefringence is their spread.", "Tensors have x along a and y in the plane of a and b, and a Born tensor is that of the atom at its site's listed position, with a row for each direction of the field. An element's sites are numbered in the structure's order.", "The listed frequencies are harmonic, at Γ and transverse, with each degenerate set given once. Stability away from Γ wasn't calculated.", "The values leave out spin–orbit coupling.", "The remaining notes are on the crystal's structure and ground state.", "The gap in r²SCAN+rVV10 is typically 20 to 30% too narrow, by our tests."], "caution": "Some of these results are doubtful; see the notes after them.", "structure": {"cell": {"a": 13.762, "b": 3.805, "c": 11.176, "beta": 80.95}, "sites": [["Sb", "4i", 0.1284, 0, 0.4894], ["Sb", "4i", 0.2847, 0, 0.8319], ["S", "4i", 0.1342, 0, 1.0729], ["S", "4i", 0.2925, 0, 0.3682], ["S", "4i", 0.4263, 0, 0.6556]], "relaxed_in": "r²SCAN+rVV10", "starting_structure": "a guess, made by putting other elements into a known structure and scaling its cell"}, "values": {"static_permittivity": 46.7, "electronic_permittivity": 8.64, "ionic_permittivity": 38.1, "refractive_index": 2.94, "principal_refractive_indices": [2.468, 3.053, 3.239], "birefringence": 0.771, "reflectance_below_the_gap": 0.242, "electronic_polarisability_Å3_per_formula_unit": 24.8, "static_permittivity_tensor": [[9.68, 0, 6.44], [0, 67.7, 0], [6.44, 0, 62.7]], "electronic_permittivity_tensor": [[6.11, 0, 0.22], [0, 10.5, 0], [0.22, 0, 9.31]], "born_charges_e": [{"site": "Sb1", "mean": 4.19, "tensor": [[3.42, 0, 0.41], [0, 6.45, 0], [1.39, 0, 2.71]]}, {"site": "Sb2", "mean": 3.91, "tensor": [[0.89, 0, -0.07], [0, 4.52, 0], [-1.06, 0, 6.33]]}, {"site": "S1", "mean": -2.49, "tensor": [[-0.42, 0, -0.02], [0, -3.91, 0], [-0.11, 0, -3.15]]}, {"site": "S2", "mean": -2.73, "tensor": [[-2.47, 0, -0.46], [0, -3.48, 0], [-1.43, 0, -2.25]]}, {"site": "S3", "mean": -2.88, "tensor": [[-1.42, 0, 0.14], [0, -3.58, 0], [1.2, 0, -3.65]]}], "infrared_active_frequencies_cm-1": [42, 46, 73, 118, 124, 204, 221, 230, 243, 254, 319, 340], "permittivity_that_each_adds": [4.86, 7.79, 10.4, 10.5, 2.06, 0.0, 0.37, 0.72, 0.38, 0.72, 0.08, 0.1], "other_optical_frequencies_cm-1": [39, 45, 61, 69, 114, 134, 153, 188, 191, 204, 234, 249, 301, 313, 322], "highest_polar_longitudinal_frequency_cm-1": 352}, "measured": ["Measured on Sb2S3 (orthorhombic, Pnma): electronic permittivity 7.2 (in the basal plane).", "Measured on Sb2S3 (phase not stated): electronic permittivity 9.5 (single crystal, along c, 90 K, far-infrared reflectivity).", "Measured on Sb2S3 (amorphous): refractive index 2.943 (at 800 nm, ellipsometry).", "Measured on Sb2S3 (Pnma): refractive index 3.308 (at 1550 nm, crystalline state, ellipsometry).", "Measured on Sb2S3 (stibnite, Pnma): size of the birefringence 0.61 (single crystal, at 610 nm, difference of two measured principal indices).", "Measured on Sb2S3 (stibnite, Pnma): size of the birefringence 0.37 (single crystal, at 431 nm, difference of two measured principal indices).", "Measured on Sb2S3 (Pnma): static permittivity 180 (along c).", "Measured on Sb2S3 (stibnite, Pnma): static permittivity 15 (in the basal plane, 298 K, at 1 kHz).", "Measured on Sb2S3 (stibnite, Pnma): static permittivity 180 (along c, 298 K, eps33, at 1 kHz)."], "ground_state": {"method": "r²SCAN+rVV10", "program": "dft", "energy_above_hull_meV_per_atom": 50, "magnetic_order": "none"}, "notes_on_the_results": {"notes": ["The least direct gap is only 1.23 eV in r²SCAN, whose gaps are usually too narrow, so the electronic permittivity and the figures that follow from it may be too large. In our tests r²SCAN's ε∞ was 7% above measurement in GaAs, but 29% in Cu₂O, whose band edge has d states.", "Of the 38.1 that the ions add to the mean permittivity, 10.5 comes from the vibration at 118 cm⁻¹ (kinetic energy 78% S and 22% Sb), 10.4 from that at 73 cm⁻¹ (72% Sb and 28% S) and 7.79 from that at 46 cm⁻¹ (91% Sb). The lowest vibration that adds 0.1 or more is at 42 cm⁻¹ (68% Sb and 32% S), and adds 4.86. The polar vibrations' mean frequency, weighted by what each adds and taken over inverse squares, is 64 cm⁻¹.", "The lowest optical vibration's kinetic energy is 84% Sb and 16% S, and the highest one's 77% S and 23% Sb.", "The structure's symmetry forbids piezoelectricity.", "The remaining notes are on the crystal's structure and ground state.", "The crystal's relaxation moved far from the starting structure.", "Started from a learned potential's guess instead, DFT relaxes the crystal into another form, with space group C2/m and 26.08 Å³ per atom, which is 12 meV per atom lower.", "The crystal lies 50 meV per atom above another structure of this formula, one from the Materials Project in space group Pnma."]}, "run_times": {"this_property": ["r²SCAN+rVV10 finite-difference Γ-point phonons with their ground state, 2 runs (10 atoms): 98 s (96 k-points) and 4.0 min (405 k-points) on 16 vCPUs (AMD EPYC).", "r²SCAN DFPT permittivity and Born charges with their ground state (10 atoms, 96 k-points, further k-points of its own for the field's response): 35 s on 16 vCPUs (AMD EPYC).", "Together these used 99 vCPU-minutes."]}}